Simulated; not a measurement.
{"formula": "MgNi12Ga3", "space_group": "P4/mmm", "property": "magnetic ground state among collinear orders", "method": {"name": "r²SCAN", "program": "dft", "known_error": "On metals of V to Ni other than oxides and halides in our tests, it told rightly whether a magnet has a net moment or is an antiferromagnet in 82 of 96, made strong magnets' net moments 14% too large on average, and gave moments to 13 of 22 that have no magnetic order. Its competing phases and elements may have used any of our builds. Put on one zero, their energies agreed within 0.13 meV per atom in nine of ten, but about one magnetic run in fifty ended in another state."}, "notes": ["The moments are spins alone, and a site's is that within a sphere whose radius is about 0.4 of its atom's shortest bond.", "A label such as Ni1 counts that element's sites, in the structure's order.", "Moments that are too large can reverse the polarisation's sign, as they do in iron.", "In our tests r²SCAN made most magnetic metals' net moments too large, a few by over half. A weak moment can be several times too large, and even a large one may not be real."], "caution": "Some of these results are doubtful; see the notes after them.", "values": {"magnetic_order": "ferromagnetic", "kind_of_order_is_decided_in_this_method": true, "net_moment_μB_per_formula_unit": 4.21, "magnetisation_T": 0.27, "site_moments_μB": {"Ni1": 0.49, "Ni2": 0.38, "Ni3": 0.4, "Ni4": 0.45, "Ni5": 0.37}, "spin_polarisation_at_fermi_level_percent": -59, "list_of_orders": [{"order": "parallel spins", "energy_meV_per_magnetic_atom": 0}, {"order": "spins opposed in all of the Ni3–Ni4 pairs at 2.49 Å and none of the Ni1–Ni1 pairs at 3.56 Å", "energy_meV_per_magnetic_atom": 17.5}, {"order": "no moments", "energy_meV_per_magnetic_atom": 36}]}, "structure": {"cell": {"a": 3.558, "c": 14.199}, "sites": [["Mg", "1a", 0, 0, 0], ["Ni", "1c", 0.5, 0.5, 0], ["Ni", "1d", 0.5, 0.5, 0.5], ["Ni", "2h", 0.5, 0.5, 0.2529], ["Ni", "4i", 0, 0.5, 0.1301], ["Ni", "4i", 0, 0.5, 0.376], ["Ga", "1b", 0, 0, 0.5], ["Ga", "2g", 0, 0, 0.2523]], "relaxed_in": "r²SCAN", "starting_structure": "a calculated one, made by putting other elements into a structure from the Materials Project or the Crystallography Open Database and relaxing it with the learned potential PET-OMat"}, "ground_state": {"method": "r²SCAN", "program": "dft", "energy_above_hull_meV_per_atom": 23}, "notes_on_the_results": {"notes": ["By their coarse meshes of k-points, the list's energies can be several meV off.", "The polarisation is averaged over about 0.1 eV, and is negative since it favours the minority spin.", "This is the lowest state found from 34 collinear starts. The list's distances and energies, per Ni, are from rougher runs with fewer k-points, on the structure relaxed from parallel spins. The list leaves out further states, from +36 up."]}}